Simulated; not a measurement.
{"formula": "Sr2CoO4", "space_group": "Cmce", "property": "refractive index and optical absorption", "method": {"name": "r²SCAN+U by independent particles, moved to HSE06's gap, without excitons, local fields, phonons or spin–orbit coupling", "program": "dft", "known_error": "We have no test on magnets, and in our tests on 54 other crystals with direct gaps over 1.2 eV, it missed the refractive index measured below the gap by 3% on average."}, "notes": ["The onsets share the error of HSE06's gap. In our tests on 44 magnetic insulators of 3d metals, HSE06 missed the measured gap, mostly an edge of absorption, by 0.7 eV on average, and was usually too wide.", "Coordinates of k are in the reciprocal axes of the conventional cell.", "The remaining notes are on the crystal's structure and ground state.", "In our tests on oxides, the gap in r²SCAN with a U missed measured ones by 0.5 eV on average, and was about as often too wide as too narrow.", "r²SCAN+U can choose the wrong magnetic order, or give one to a crystal that really has none."], "caution": "Some of these results are doubtful; see the notes after them.", "values": {"refractive_index_at_long_wavelengths": 2.59, "electronic_permittivity": 6.7, "refractive_index_at_589_nm": 4.14, "refractive_index_at_589_nm_by_polarisation": {"along a": 2.91, "along b": 4.83, "along c": 4.45}, "birefringence_at_long_wavelengths": 0.246, "birefringence_at_589_nm": 1.923, "abbe_number": null, "onset_of_direct_absorption_at_1_per_μm_eV": 1.96, "onset_above_band_gap_eV": 0.2, "onset_of_direct_absorption_at_10_per_μm_eV": 2.11, "direct_absorption_at_589_nm_per_μm": 8.8, "efficiency_of_an_ideal_solar_cell_0.5_μm_thick_by_direct_absorption_percent": 20.9}, "structure": {"cell": {"a": 12.538, "b": 5.415, "c": 5.415}, "sites": [["Sr", "8d", 0.3552, 0, 0], ["Co", "4a", 0, 0, 0], ["O", "8d", 0.1585, 0, 0], ["O", "8f", 0, 0.2301, 0.2301]], "relaxed_in": "r²SCAN+U (U = 2.3 eV on Co)", "starting_structure": "a calculated one from the Materials Project"}, "ground_state": {"method": "r²SCAN+U", "program": "dft", "energy_above_hull_meV_per_atom": 0, "magnetic_order": "ferromagnetic", "kind_of_order_is_decided_in_this_method": false}, "notes_on_the_results": {"notes": ["Every transition is moved up by 0.92 eV, which makes the least direct gap 1.82 eV, as in HSE06. The band gap in HSE06 is 1.75 eV, and without a phonon or the flip of a spin nothing is absorbed between the two.", "The transition across r²SCAN+U's least direct gap, at the zone-boundary point k = (1, 0, 0), is forbidden or nearly so: its Kane energy 2|p|²/m is under 0.01 eV. The first transition at that point whose mean Kane energy is 1 eV or more lies 0.54 eV higher.", "Some polarisation reaches 1 per μm at 1.93 eV, and at 2.12 eV all of them do, a spread of 0.19 eV. By axis, it is first reached at 2.12 eV along a, 2.02 eV along b and 1.93 eV along c.", "Up to 9 eV, the mean ε₂, smoothed by 0.1 eV, has 6 peaks, of which the lowest in energy and the most prominent are 8.5 at 2.3 eV, 8.0 at 2.8 eV, 11 at 3.3 eV and 2.8 at 4.7 eV.", "Light of 589 nm lies above the direct gap, so the index there is the real part of a complex one, which we haven't tested and which can change fast with the wavelength. The mean index doesn't rise from 656 nm to 486, where it is 3.28 and 2.94, so it has no Abbe number.", "Sunlight (AM1.5G) offers 20.9 mA/cm² above the band gap of 1.75 eV, of which a film 500 nm thick on a mirror, with no reflection at its front, absorbs 15.7 by direct transitions. With only the radiative loss of a perfect absorber with that gap, a film's efficiency would be 20.9%. That is as uncertain as the absorption near the edge.", "The shift exceeds the gap that it corrects, so the strength of the absorption near the edge is uncertain. Where that absorption is strong, the index is uncertain too, even at long wavelengths. In a magnet one shift for all transitions is crude, and those within an ion's own shell, which colour many such crystals, are missing.", "The remaining notes are on the crystal's structure and ground state.", "The crystal's relaxation began in space group C2/m with 28 atoms in the primitive cell, and ended within 0.03 Å of the higher symmetry of space group Cmce.", "The magnetic order is undecided, since the lowest states are too close to rank with confidence."]}, "run_times": {"this_property": ["HSE06 single point with band energies (14 atoms, 36 k-points, bands at 5 k-points, spin-polarised): 42 s on 16 vCPUs (Intel Xeon).", "r²SCAN+U single point with independent-particle optics (14 atoms, 200 k-points, 100-point k-mesh for the optics, 135 bands, k·p interpolation between the k-points, spin-polarised): 23 s on 16 vCPUs (AMD EPYC).", "r²SCAN+U single point with independent-particle optics (14 atoms, 200 k-points, 1 k-point for the optics, 49 empty bands, spin-polarised): 51 s on 16 vCPUs (Intel Xeon).", "Together these used 31 vCPU-minutes."]}}